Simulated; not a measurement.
{"material": "amorphous B₀.₉Y₀.₁O₁.₅ on InSb", "family": "amorphous insulators on silicon, germanium and other cubic channels", "design": {"channel": "InSb", "host": "B", "guest": "Y", "share": 0.1, "nitrogen": 0}, "what": "one cell of amorphous B₀.₉Y₀.₁O₁.₅", "formula": "Y5B45O75", "method": "Quenched from the melt with the learned potential PET-MAD, which also gave the vibrations, and relaxed with its cell in r²SCAN (our DFT code). The gap with vibrations is from one snapshot, so its difference from the gap at rest is noisy. A gap is at Γ. It passes over one filled level for every 20 anions, and up to as many empty ones that are spread over fewer than ten atoms. The optical permittivity is from r²SCAN in VASP.", "check_against_measurements": {"summary": "This method failed its check, against internal photoemission from one group on 12 channels and photoemission from seven groups on silicon. Between channels, a change in the insulator's conduction edge over the channel's valence edge was 0.68 eV off (root mean square), where 0.5 was allowed and predicting no change gives 0.70. A change of insulator was 0.69 eV off for electrons, against 0.64, and 0.87 for holes, against 0.92. Without silica, both were about twice as far off as predicting no change. Against internal photoemission, the conduction edges of insulators other than silica lay 0.5 eV too low on silicon, on average, and 0.5 eV too high on germanium. Barriers for holes were 0.7 eV too high on average, and Al₂O₃'s and HfO₂'s on silicon 0.9 to 2.3 eV too high. Nine of the alloy channels weren't compared, SiGe among them. The channel's gap, which the barrier for electrons subtracts, is unchecked, as are the density, the permittivity and the bonds.", "properties": {}}, "caveats": ["By our own rule, a cell is partly crystallised if its cations' strongest Bragg peak is over half a perfect crystal's. Glassy ones have 0.15 to 0.4 of it, and some lie between.", "The hybrid's gaps of these glasses can miss those of real films by about 2 eV either way. Silica's is 9.9 eV against a measured 8.9 (Afanas'ev and Stesmans, 2000)."], "quench_ps": 14.4, "partly_crystallised": false, "density_g_cm3": 2.031, "optical_permittivity_zz": 2.266, "gap_ev": {"r2scan": 5.397, "hse06": 6.48, "dielectric_dependent_pbe0": 9.084, "dielectric_dependent_pbe0_with_vibrations": 8.538}, "cations": {"B": {"anions_around": 3.022, "median_bond_angstrom": 1.371}, "Y": {"anions_around": 6.4, "median_bond_angstrom": 2.386}}, "largest_force_left_ev_angstrom": 0.52, "structure_from_learned_potential": {"lattice_angstrom": [[12.182, 0.0, 0.0], [0.0, 12.182, 0.0], [0.0, 0.0, 12.182]], "sites_fractional": [["B", 0.5885, 0.8903, 0.6185], ["O", 0.7341, 0.1693, 0.4452], ["O", 0.6392, 0.3701, 0.8444], ["O", 0.0068, 0.774, 0.3132], ["B", 0.2023, 0.702, 0.7252], ["B", 0.0483, 0.59, 0.0316], ["O", 0.9314, 0.4015, 0.6891], ["B", 0.4096, 0.1052, 0.8417], ["B", 0.0053, 0.1871, 0.0821], ["B", 0.7049, 0.4313, 0.4787], ["B", 0.6493, 0.1789, 0.9997], ["O", 0.0072, 0.2249, 0.5301], ["O", 0.683, 0.8752, 0.6823], ["O", 0.2131, 0.0186, 0.4092], ["O", 0.3055, 0.1666, 0.3283], ["B", 0.1146, 0.1028, 0.8462], ["B", 0.4281, 0.5011, 0.9147], ["O", 0.819, 0.0885, 0.2288], ["B", 0.972, 0.5101, 0.1864], ["B", 0.9607, 0.7026, 0.2421], ["O", 0.4891, 0.6086, 0.5695], ["B", 0.7251, 0.1378, 0.195], ["O", 0.6568, 0.1925, 0.2648], ["O", 0.1764, 0.9586, 0.5933], ["O", 0.656, 0.1283, 0.9005], ["O", 0.542, 0.2151, 0.4122], ["O", 0.9037, 0.9306, 0.1607], ["Y", 0.838, 0.6705, 0.9591], ["O", 0.5064, 0.6731, 0.0782], ["O", 0.9954, 0.2817, 0.021], ["Y", 0.7437, 0.3915, 0.7111], ["O", 0.1677, 0.1289, 0.9426], ["O", 0.189, 0.7536, 0.9774], ["B", 0.5489, 0.4139, 0.3637], ["O", 0.6755, 0.2428, 0.6191], ["O", 0.1232, 0.7456, 0.7924], ["O", 0.106, 0.4018, 0.3782], ["O", 0.3604, 0.1655, 0.9264], ["O", 0.8918, 0.8375, 0.9843], ["B", 0.217, 0.6838, 0.0627], ["B", 0.608, 0.6171, 0.1006], ["O", 0.9583, 0.537, 0.072], ["O", 0.4835, 0.4651, 0.4398], ["B", 0.5504, 0.6889, 0.6236], ["B", 0.4991, 0.4797, 0.1912], ["B", 0.4969, 0.7904, 0.0654], ["Y", 0.494, 0.1448, 0.5861], ["B", 0.6973, 0.8602, 0.7902], ["B", 0.1245, 0.6329, 0.5501], ["B", 0.1677, 0.477, 0.6685], ["O", 0.1303, 0.8491, 0.4408], ["O", 0.7293, 0.756, 0.8267], ["O", 0.8291, 0.0571, 0.8399], ["O", 0.0755, 0.6623, 0.4557], ["O", 0.4275, 0.9923, 0.8614], ["O", 0.8075, 0.4161, 0.5092], ["B", 0.7503, 0.1868, 0.5573], ["O", 0.9234, 0.7388, 0.1422], ["O", 0.5026, 0.3885, 0.2623], ["B", 0.5324, 0.5163, 0.5271], ["B", 0.5784, 0.3573, 0.9332], ["O", 0.1875, 0.3371, 0.2112], ["O", 0.3361, 0.1295, 0.5171], ["O", 0.5987, 0.5247, 0.1639], ["O", 0.0073, 0.1339, 0.8395], ["B", 0.1734, 0.9458, 0.4809], ["B", 0.9434, 0.3116, 0.928], ["O", 0.4692, 0.832, 0.9661], ["B", 0.0722, 0.7648, 0.4047], ["B", 0.8976, 0.1431, 0.853], ["O", 0.5169, 0.8503, 0.1559], ["O", 0.0069, 0.4098, 0.2109], ["O", 0.8443, 0.1471, 0.6052], ["O", 0.0884, 0.1786, 0.1554], ["B", 0.2669, 0.1655, 0.9832], ["O", 0.1836, 0.7012, 0.6148], ["B", 0.2859, 0.1085, 0.4216], ["O", 0.6347, 0.476, 0.5607], ["B", 0.7109, 0.6573, 0.7678], ["B", 0.4525, 0.9456, 0.9581], ["O", 0.8613, 0.2491, 0.8778], ["Y", 0.4478, 0.1948, 0.2454], ["Y", 0.9846, 0.3906, 0.5029], ["O", 0.4418, 0.1537, 0.7517], ["O", 0.6607, 0.4091, 0.3777], ["B", 0.7219, 0.0432, 0.8695], ["O", 0.4026, 0.5217, 0.1627], ["B", 0.4927, 0.9632, 0.1545], ["B", 0.6461, 0.1927, 0.3802], ["O", 0.7002, 0.6535, 0.0594], ["B", 0.9567, 0.144, 0.584], ["O", 0.6964, 0.1258, 0.0868], ["B", 0.3889, 0.6067, 0.0847], ["O", 0.5951, 0.2758, 0.0132], ["O", 0.9761, 0.4076, 0.88], ["O", 0.1048, 0.5243, 0.5846], ["O", 0.0129, 0.057, 0.6291], ["B", 0.1166, 0.026, 0.6582], ["O", 0.278, 0.489, 0.6672], ["O", 0.5283, 0.7937, 0.5981], ["B", 0.1026, 0.3822, 0.2729], ["O", 0.0352, 0.6422, 0.9306], ["O", 0.1413, 0.6023, 0.0909], ["O", 0.5602, 0.9851, 0.578], ["O", 0.2919, 0.6521, 0.7716], ["B", 0.9085, 0.8434, 0.0916], ["O", 0.2711, 0.212, 0.0888], ["O", 0.4973, 0.0272, 0.2404], ["O", 0.1629, 0.0519, 0.7599], ["B", 0.1815, 0.2429, 0.1538], ["O", 0.6806, 0.9391, 0.8671], ["O", 0.9319, 0.1033, 0.071], ["B", 0.1171, 0.7182, 0.9003], ["O", 0.1163, 0.4252, 0.7518], ["O", 0.6274, 0.6499, 0.6951], ["O", 0.4154, 0.5014, 0.8019], ["O", 0.3127, 0.6908, 0.1157], ["B", 0.0035, 0.4117, 0.77], ["O", 0.4617, 0.0068, 0.0524], ["B", 0.3313, 0.5487, 0.7471], ["B", 0.8863, 0.0396, 0.1522], ["O", 0.7756, 0.5736, 0.7977], ["O", 0.4974, 0.4306, 0.9654], ["O", 0.3668, 0.5714, 0.9754], ["O", 0.9557, 0.591, 0.2623]]}, "structure_after_r2scan": {"lattice_angstrom": [[12.317, 0.442, -0.181], [0.442, 10.891, -0.007], [-0.181, -0.007, 13.011]], "sites_fractional": [["B", 0.5378, 0.9264, 0.6496], ["O", 0.7034, 0.1371, 0.4862], ["O", 0.7346, 0.3105, 0.8521], ["O", 0.0235, 0.8272, 0.3187], ["B", 0.1877, 0.6961, 0.7104], ["B", 0.0632, 0.6192, 0.0234], ["O", 0.9349, 0.3905, 0.6719], ["B", 0.3947, 0.1287, 0.8425], ["B", 0.0056, 0.2359, 0.0902], ["B", 0.7085, 0.4393, 0.4662], ["B", 0.6555, 0.1986, 0.0454], ["O", 0.9677, 0.1681, 0.5358], ["O", 0.6296, 0.9223, 0.7155], ["O", 0.1763, 0.0412, 0.4419], ["O", 0.312, 0.1321, 0.3557], ["B", 0.1301, 0.0495, 0.8912], ["B", 0.4661, 0.4747, 0.8498], ["O", 0.7936, 0.1004, 0.2269], ["B", 0.0068, 0.5379, 0.1757], ["B", 0.0132, 0.7525, 0.2357], ["O", 0.4789, 0.6199, 0.5766], ["B", 0.6888, 0.1429, 0.2295], ["O", 0.6277, 0.1331, 0.3149], ["O", 0.1496, 0.0018, 0.6188], ["O", 0.729, 0.1081, 0.0137], ["O", 0.5177, 0.2184, 0.4368], ["O", 0.9208, 0.996, 0.1191], ["Y", 0.8389, 0.6605, 0.9471], ["O", 0.5359, 0.6245, 0.0255], ["O", 0.0177, 0.3123, 0.0079], ["Y", 0.7538, 0.3893, 0.7048], ["O", 0.1983, 0.072, 0.9721], ["O", 0.2145, 0.7484, 0.9363], ["B", 0.5482, 0.4227, 0.3623], ["O", 0.6378, 0.2695, 0.6235], ["O", 0.1138, 0.7496, 0.7773], ["O", 0.0816, 0.3555, 0.3684], ["O", 0.3481, 0.1873, 0.9284], ["O", 0.8579, 0.8303, 0.0197], ["B", 0.2458, 0.6724, 0.0188], ["B", 0.6323, 0.5718, 0.0812], ["O", 0.9791, 0.5699, 0.0706], ["O", 0.486, 0.4878, 0.4328], ["B", 0.5265, 0.7002, 0.6444], ["B", 0.515, 0.453, 0.1777], ["B", 0.51, 0.755, 0.023], ["Y", 0.4413, 0.2051, 0.5999], ["B", 0.6633, 0.8922, 0.8107], ["B", 0.1106, 0.6328, 0.5377], ["B", 0.1678, 0.4526, 0.6379], ["O", 0.0577, 0.8923, 0.4904], ["O", 0.7081, 0.7721, 0.8328], ["O", 0.8388, 0.0328, 0.8746], ["O", 0.0651, 0.6795, 0.4497], ["O", 0.4192, 0.9994, 0.8486], ["O", 0.8103, 0.4066, 0.4941], ["B", 0.7132, 0.188, 0.5827], ["O", 0.0068, 0.7985, 0.1383], ["O", 0.498, 0.3907, 0.2695], ["B", 0.5361, 0.5392, 0.5162], ["B", 0.6417, 0.3435, 0.8977], ["O", 0.206, 0.3169, 0.2289], ["O", 0.2829, 0.1906, 0.531], ["O", 0.6131, 0.5025, 0.166], ["O", 0.0272, 0.0156, 0.9138], ["B", 0.1259, 0.9843, 0.5155], ["B", 0.9821, 0.308, 0.9088], ["O", 0.4799, 0.8103, 0.9316], ["B", 0.0501, 0.8029, 0.4199], ["B", 0.9354, 0.0855, 0.8829], ["O", 0.5244, 0.8153, 0.1125], ["O", 0.0351, 0.4205, 0.197], ["O", 0.8108, 0.1668, 0.6412], ["O", 0.0961, 0.1838, 0.1392], ["B", 0.2814, 0.145, 0.9981], ["O", 0.1617, 0.7012, 0.6082], ["B", 0.2586, 0.1257, 0.4455], ["O", 0.6462, 0.5113, 0.5354], ["B", 0.6964, 0.6666, 0.7718], ["B", 0.4435, 0.9349, 0.9356], ["O", 0.9404, 0.2092, 0.8641], ["Y", 0.4365, 0.1767, 0.2698], ["Y", 0.9801, 0.3518, 0.4966], ["O", 0.4202, 0.1922, 0.7622], ["O", 0.6585, 0.4037, 0.3755], ["B", 0.7444, 0.0407, 0.9249], ["O", 0.4347, 0.4633, 0.1063], ["B", 0.4782, 0.937, 0.1219], ["B", 0.6172, 0.1644, 0.4191], ["O", 0.7279, 0.5922, 0.0463], ["B", 0.9206, 0.1324, 0.6203], ["O", 0.6291, 0.1991, 0.1482], ["B", 0.4223, 0.5543, 0.0278], ["O", 0.6057, 0.29, 0.9865], ["O", 0.9928, 0.4105, 0.8487], ["O", 0.1012, 0.5075, 0.5587], ["O", 0.982, 0.0712, 0.6992], ["B", 0.0939, 0.0426, 0.7009], ["O", 0.2773, 0.4589, 0.6357], ["O", 0.4855, 0.8171, 0.6409], ["B", 0.1084, 0.3644, 0.2723], ["O", 0.0382, 0.6732, 0.9276], ["O", 0.166, 0.608, 0.0629], ["O", 0.5077, 0.0223, 0.5926], ["O", 0.2796, 0.6315, 0.7482], ["B", 0.924, 0.8758, 0.0908], ["O", 0.2863, 0.1908, 0.0999], ["O", 0.4769, 0.9991, 0.2077], ["O", 0.1562, 0.0573, 0.7906], ["B", 0.1956, 0.2297, 0.1545], ["O", 0.6612, 0.9737, 0.8904], ["O", 0.9044, 0.2119, 0.1204], ["B", 0.1233, 0.728, 0.8802], ["O", 0.1217, 0.4034, 0.7195], ["O", 0.6113, 0.6506, 0.7058], ["O", 0.4245, 0.474, 0.75], ["O", 0.3487, 0.6584, 0.054], ["B", 0.0121, 0.4009, 0.7444], ["O", 0.4337, 0.9894, 0.0302], ["B", 0.3283, 0.5228, 0.7122], ["B", 0.8715, 0.1012, 0.1528], ["O", 0.7756, 0.5765, 0.7895], ["O", 0.5756, 0.4429, 0.8566], ["O", 0.4008, 0.511, 0.9272], ["O", 0.0095, 0.6273, 0.2483]]}, "run_times": ["r²SCAN and HSE06 on the channel's crystal in our DFT code (8 atoms): 59 s on 16 vCPUs (AMD EPYC).", "melt, quench and vibrations of the glass with PET-MAD, 6 runs (125 atoms): 1,963 to 2,619 s each on 4 vCPUs (AMD EPYC).", "r²SCAN relaxation of the glass in our DFT code, 6 runs (125 atoms): 328 to 1,206 s each on 16 vCPUs (Intel Xeon).", "levels of the glass in our DFT code, once with HSE06 and twice with dielectric-dependent PBE0, 6 runs (125 atoms): 418 to 707 s each on 16 vCPUs (Intel Xeon).", "melt and quench of the insulator on the channel with PET-MAD, 10 runs (325 atoms): 1,484 to 2,326 s each on 16 vCPUs (AMD EPYC, Intel Xeon).", "r²SCAN relaxation of the stack in our DFT code, 10 runs (325 atoms): 506 to 1,696 s each on 16 vCPUs (AMD EPYC, Intel Xeon)."]}